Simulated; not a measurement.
{"formula": "BaAl4Se7", "space_group": "Pc", "property": "electronic permittivity and Born charges", "method": {"name": "HSE06 perturbation theory, with the ions held, on the structure from r²SCAN+rVV10", "program": "dft", "known_error": "In our tests of HSE06 on 19 crystals without moments, the electronic permittivity was typically 2% from the measured one, and at worst 35% too low."}, "notes": ["Those differ slightly, which adds to the error of any difference between the runs, and can by itself fail a check.", "The indices and the reflectance, at normal incidence, hold well below the gap and above the vibrations, and the polarisability is by Clausius and Mossotti's relation. A single permittivity is a mean over directions, and the single index and the reflectance follow from the mean electronic permittivity. The principal indices are listed lowest first, and the birefringence is their spread.", "Tensors have x along a and y in the plane of a and b, and a Born tensor is that of the atom at its site's listed position, with a row for each direction of the field. An element's sites are numbered in the structure's order.", "The structure's stability wasn't tested in HSE06.", "The remaining notes are on the crystal's structure and ground state.", "The gap in r²SCAN+rVV10 is typically 20 to 30% too narrow, by our tests."], "caution": "Some of these results are doubtful; see the notes after them.", "structure": {"cell": {"a": 7.652, "b": 6.523, "c": 14.704, "beta": 121.17}, "sites": [["Ba", "2a", 0, 0.1444, 0], ["Al", "2a", 0.0739, 0.3452, 0.3184], ["Al", "2a", 0.3296, 0.1345, 0.8209], ["Al", "2a", 0.559, 0.338, 0.3051], ["Al", "2a", 0.5652, 0.4882, 0.0445], ["Se", "2a", 0.0025, -0.0003, 0.2673], ["Se", "2a", 0.2393, 0.394, 0.5025], ["Se", "2a", 0.2402, 0.4791, 0.739], ["Se", "2a", 0.4703, 0.0125, 0.2253], ["Se", "2a", 0.5596, 0.1358, 0.0061], ["Se", "2a", 0.7481, 0.4745, 0.7401], ["Se", "2a", 0.7788, 0.3522, 0.4913]], "relaxed_in": "r²SCAN+rVV10", "starting_structure": "a measured one from the Crystallography Open Database"}, "values": {"electronic_permittivity": 5.27, "refractive_index": 2.29, "principal_refractive_indices": [2.278, 2.285, 2.321], "birefringence": 0.043, "reflectance_below_the_gap": 0.154, "electronic_polarisability_Å3_per_formula_unit": 44.0, "electronic_permittivity_tensor": [[5.39, 0, 0], [0, 5.19, 0], [0, 0, 5.22]], "born_charges_e": [{"site": "Ba", "mean": 2.98, "tensor": [[3.1, 0.05, -0.02], [-0.03, 2.97, 0.14], [0.11, -0.06, 2.88]]}, {"site": "Al1", "mean": 2.35, "tensor": [[2.45, -0.22, 0.21], [0.25, 2.4, 0.3], [0.34, -0.11, 2.19]]}, {"site": "Al2", "mean": 2.32, "tensor": [[2.14, 0.02, 0.06], [0.08, 2.71, 0.51], [0.06, 0.05, 2.11]]}, {"site": "Al3", "mean": 2.32, "tensor": [[2.57, 0.32, -0.09], [-0.15, 2.25, 0.33], [-0.26, -0.07, 2.13]]}, {"site": "Al4", "mean": 2.52, "tensor": [[2.51, 0.01, -0.12], [0.05, 2.18, -0.12], [-0.17, 0.13, 2.87]]}, {"site": "Se1", "mean": -1.75, "tensor": [[-1.7, 0.41, 0.13], [0.37, -2.19, 0.13], [0.09, 0.09, -1.37]]}, {"site": "Se2", "mean": -1.82, "tensor": [[-1.88, -0.2, -0.35], [-0.32, -1.56, -0.36], [-0.33, -0.25, -2.02]]}, {"site": "Se3", "mean": -1.79, "tensor": [[-2.03, 0.04, -0.01], [0, -2.17, 0.25], [0, 0.19, -1.16]]}, {"site": "Se4", "mean": -1.73, "tensor": [[-1.55, -0.39, -0.08], [-0.38, -2.11, 0.09], [-0.08, 0.13, -1.52]]}, {"site": "Se5", "mean": -1.68, "tensor": [[-1.55, 0.03, -0.1], [0, -1.68, -0.58], [-0.1, -0.41, -1.81]]}, {"site": "Se6", "mean": -1.88, "tensor": [[-2.21, 0.02, -0.02], [0.03, -1.07, -0.05], [0.03, -0.19, -2.34]]}, {"site": "Se7", "mean": -1.85, "tensor": [[-1.86, 0.36, 0.38], [0.44, -1.71, -0.35], [0.31, -0.25, -1.97]]}]}, "ground_state": {"method": "r²SCAN+rVV10", "program": "dft", "energy_above_hull_meV_per_atom": 14, "magnetic_order": "none"}, "notes_on_the_results": {"notes": ["The field's k-mesh was a little too coarse. So HSE06's response is corrected by two thirds of the change that r²SCAN shows from that mesh to a converged one, since HSE06's electronic permittivity changed by about that share in our tests. Uncorrected, the mean electronic permittivity is 5.16."]}, "run_times": {"this_property": ["HSE06 single point (24 atoms, 8 k-points): 51 s on 16 vCPUs (AMD EPYC).", "HSE06 DFPT permittivity and Born charges with their ground state (24 atoms, 8 k-points): 17 min on 32 vCPUs (AMD EPYC).", "r²SCAN DFPT permittivity and Born charges with their ground state (24 atoms, 8 k-points): 3.0 min on 16 vCPUs (AMD EPYC).", "r²SCAN DFPT permittivity and Born charges with their ground state (24 atoms, 24 k-points, further k-points of its own for the field's response): 69 s on 16 vCPUs (AMD EPYC).", "Together these used 11 vCPU-hours."]}}